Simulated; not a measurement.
{"formula": "SrP2O6", "space_group": "P-1", "property": "band gap", "method": {"name": "HSE06, without phonons or spin–orbit coupling, but for the values that name the coupling", "program": "dft"}, "notes": ["Coordinates of k are in the reciprocal axes of the conventional cell."], "caution": "The crystal's structure or ground state is in some doubt; see the notes after the results.", "values": {"band_gap_eV": 7.21, "gap_type": "indirect", "valence_top_at": "zone-boundary point k = (0.5, 0, 0)", "conduction_bottom_at": "Γ", "least_direct_gap_eV": 7.31, "least_direct_gap_at": "Γ", "band_gap_with_spin_orbit_eV": 7.21}, "measured": ["Measured on Sr(PO3)2 (amorphous): optical gap 6.8 eV (VUV transmission edge)."], "structure": {"cell": {"a": 5.726, "b": 7.207, "c": 7.432, "alpha": 110.71, "beta": 111.33, "gamma": 94.04}, "sites": [["Sr", "2i", 0.2009, 0.3289, 0.1754], ["P", "2i", 0.1952, 0.3221, 0.6815], ["P", "2i", 0.2472, 0.9408, 0.7233], ["O", "2i", 0.0592, 0.9668, 0.8216], ["O", "2i", 0.0934, 0.8047, 0.4722], ["O", "2i", 0.1749, 0.4571, 0.8793], ["O", "2i", 0.3155, 0.4146, 0.5763], ["O", "2i", 0.3504, 0.1548, 0.7253], ["O", "2i", 0.4707, 0.8558, 0.7978]], "relaxed_in": "r²SCAN", "starting_structure": "a calculated one from the Alexandria database"}, "ground_state": {"method": "r²SCAN", "program": "dft", "energy_above_hull_meV_per_atom": 34, "band_gap_eV": 6.07, "magnetic_order": "none"}, "notes_on_the_results": {"notes": ["Spin–orbit coupling doesn't change the gap in r²SCAN on this structure, and so is taken not to change HSE06's.", "The remaining notes are on the crystal's structure and ground state.", "The crystal's relaxation moved far from the starting structure.", "The crystal lies 34 meV per atom above another structure of this formula, a measured one (COD 8104077) in space group P2_1/c."], "on_the_method": {"known_error": "In our tests on 19 crystals other than halides to which it gave over 6 eV, HSE06 missed the measured gap, mostly an edge of absorption, by 0.65 eV on average, and was usually too narrow."}}, "run_times": {"this_property": ["HSE06 single point with band energies (18 atoms, 36 k-points, bands at 6 k-points): 28 s on 16 vCPUs (Intel Xeon).", "r²SCAN+SOC single point with band energies (18 atoms, 36 k-points, with a search for the band edges over many further k-points): 13 s on 16 vCPUs (AMD EPYC).", "Together these used 11 vCPU-minutes.", "Of these, the runs added for a study of the band edges with spin–orbit coupling (methods run: r²SCAN+SOC) used 3.5 vCPU-minutes.", "A calculation may also rest on runs that weren't added for it."]}}